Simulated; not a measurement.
{"subject": "Diffusion of the Cu interstitial along the coincidence interface of Al-terminated θ-CuAl2(001) with Ti(0001)", "series": ["Interstitials diffusing along the coincidence interface of Al-terminated θ-CuAl2(001) with Ti(0001), in which the moving element changes", "Diffusion of the Cu interstitial along interfaces of CuAl2 (θ phase), in which the liner or cap changes"], "method": "Plane-wave PAW r²SCAN, at a cutoff of 450 eV, with no spin–orbit coupling, zero-point energy, tunnelling or entropy. The periodic cell has 150 sites and one defect, 8.5 Å from its images. Its size is fixed, as are the atoms at its second interface, 12.4 Å away through the CuAl2 and 9.2 Å on the other side. The perfect crystal's cell has 96 sites, and meshes that are about as dense. A learned potential proposed the defect's forms and the hops between them, some of several atoms at once, from 4.5 Å into the CuAl2, where heights are negative, to 1.0 Å beyond the interface. An optimiser of ours then relaxed on r²SCAN's forces the forms that might be lowest, and the forms and saddles of the lowest routes, aiming at 0.03 eV/Å, on 4 k-points and with a Gaussian smearing of 0.25 eV. Those runs had no spin. For some lesser hop it found only a path that stays under the route's top, and no saddle. Hops in which atoms pass from site to site in a ring round the cell, or that take an antisite about half its width from the rest of the defect, were left out. Each relaxed hop was traced from end to end, in steps that move no atom by more than about 1 Å, so a short one may have no points but its ends and its top. No frequencies were calculated. Each energy is a single point on 26 k-points, with a search for lower electronic states, extrapolated from a smearing of 0.15 eV. There the program solves a few k-points and interpolates to the rest, and the search's trials take a coarser mesh. The other methods are such single points on r²SCAN's deciding structures, on 26 k-points, scaled to their own volume of CuAl2: PBEsol (360 eV, lengths × 1.0011) and RPBE (360 eV, lengths × 1.0199). Lengths, charges and moments are r²SCAN's. A route is a chain of hops that carries the defect on without end, at least partly along the named direction, and its migration barrier is its highest point over that defect's lowest form. Forms with Cu on the other element's site, beside an extra atom of that, were sought too, and a barrier counts from one if it's lowest. Hops to them weren't sought systematically, though any that turned up count, and that atom wasn't followed away. The clean interface has the crystal's composition, and a strongly bound defect may mean that a real one doesn't. Each migration barrier counts from the lowest state in its own cell, so where the interface binds the mover it can have a higher one than the crystal and still carry more.", "known_errors": "In random cases without a gap, a second search, twice as hard and on another potential, changed the easiest direction's value by 0.03 eV on average (2% of the mean value), and by over 0.1 eV in 4 of 32, and the other direction's by 0.02 eV on average (1% of the mean value), and by over 0.1 eV in 3 of 32. In tests, mostly of metals' grain boundaries, a new search in a cell of about twice the area changed the easiest direction's value by 0.15 eV on average (8% of the mean value), and by over 0.1 eV in 7 of 12, and the other direction's by 0.13 eV on average (6% of the mean value), and by over 0.1 eV in 3 of 11. One ordered boundary or interface at 0 K isn't a real one, which is more disordered and has many routes.", "lab_check": "This sort missed its lab check, of activation energies along wires' interfaces. Differences between liners or caps were off by 0.39 eV, or 128% of their measured size. Real liners and caps are often amorphous, and ours are crystals.", "clean_interface": {"method": "r²SCAN", "surface_cells_of_wire_and_partner": [3, 15], "angle_between_their_shortest_lattice_vectors_deg": 15.0, "wire_strain_percent": 0, "partner_principal_strains_percent": [0.1, -3.6], "wire_thickness_A": 12.4, "partner_thickness_A": 9.3, "wire_atoms_in_a_full_layer": 18, "wire_atoms_added_at_the_interface": 0, "wires_outer_layers": [{"atoms": 18, "spacing_from_the_partners_first_layer_A": 2.48}], "pairs_across_the_interface": {"Al-Ti": {"shortest_A": 2.63, "within_3.37_A": {"pairs_per_nm2": 43.5, "mean_A": 2.87}}, "Cu-Ti": {"shortest_A": 2.8, "within_3.5_A": {"pairs_per_nm2": 5.6, "mean_A": 2.9}}}, "work_of_separation_J_m2": 3.29, "parted_face": "The faces keep the interface's own arrangement or number of atoms, so they aren't both perfect.", "work_of_adhesion_against_a_perfect_face_J_m2": 3.26, "work_of_parting_one_layer_within_the_wire_J_m2": 2.17, "partner": "Every layer of it has distorted, by 0.51 to 0.76 Å.", "doubts": ["Some of these results are doubtful; see the notes after them."], "found_by": "learned potentials' searches over translations and the number of the wire's formula units, with the lowest forms relaxed in r²SCAN. The orientation and termination were chosen, and the interface was kept sharp.", "notes_on_the_results": {"doubts": ["It has an electronic state 0.10 eV a cell below the one in which it was relaxed."]}}, "doubts": ["Some of these results are doubtful; see the notes after them."], "in_the_perfect_crystal": [{"defect": "the Cu interstitial", "searched": {"PET-MAD": {"starts": 88, "forms": 2, "paths": 54}, "r²SCAN": {"forms": 2, "paths": 1}}, "forms": [{"form": "A", "atoms_between_sites": ["Cu"], "Cu_atom_farthest_off_a_site": {"neighbours_A": {"Al": [2.25, 2.27, 2.27, 2.5, 2.5], "Cu": [2.56, 2.56, 2.56, 2.57]}, "next_atom_beyond_those_A": 3.54, "Voronoi_volume_A3": 11.9, "from_the_nearest_Cu_site_A": 2.59, "Bader_charge_e": -2.01}, "host_atoms_well_off_their_sites": 1, "over_the_lowest_form_eV": {"r²SCAN": 0.0}}, {"form": "B", "atoms_between_sites": ["Al", "Al", "Cu", "Cu"], "Cu_atom_farthest_off_a_site": {"neighbours_A": {"Al": [2.26, 2.27, 2.29, 2.5, 2.58], "Cu": [2.49, 2.5, 2.54, 2.64]}, "next_atom_beyond_those_A": 3.76, "Voronoi_volume_A3": 12.2, "from_the_nearest_Cu_site_A": 2.44}, "host_atoms_well_off_their_sites": 2, "over_the_lowest_form_eV": {"r²SCAN": 1.67}}], "main_hops": [{"hop": 1, "between_forms": ["A", "A"], "atoms_that_move_A": [["Cu", 2.97]], "Cu_at_the_top": {"neighbours_A": {"Al": [2.22, 2.27, 2.32, 2.37, 2.8], "Cu": [2.56, 2.72]}, "next_atom_beyond_those_A": 2.92, "Voronoi_volume_A3": 13.4}, "top_over_its_two_ends_eV": {"r²SCAN": [0.74, 0.74]}, "top_over_the_lowest_form_eV": {"r²SCAN": 0.74}}], "lowest_route_in_any_direction": {"hops_in_a_repeat": 2, "repeat_A": 4.8, "highest_hop": 1, "migration_barrier_eV": {"r²SCAN": 0.74, "PBEsol": 0.68, "RPBE": 0.6}}}], "at_the_interface": [{"defect": "the Cu interstitial", "searched": {"PET-MAD": {"starts": 354, "forms": 67, "paths": 1911}, "r²SCAN": {"forms": 18, "paths": 14, "further_tops_looked_at": 34}}, "forms": [{"form": "A", "atoms_between_sites": ["Al", "Cu", "Ti"], "Cu_atom_farthest_off_a_site": {"height_A": -0.91, "neighbours_A": {"Al": [2.4, 2.41, 2.43, 2.53], "Cu": [2.44, 2.63], "Ti": [2.61, 2.69, 2.8, 2.82]}, "next_atom_beyond_those_A": 3.88, "Voronoi_volume_A3": 12.9, "from_the_nearest_Cu_site_A": 2.46, "moment_muB": 0.02}, "host_atoms_well_off_their_sites": 2, "over_the_lowest_form_eV": {"r²SCAN": 0.0}}, {"form": "B", "antisites": ["Cu on Al"], "atoms_between_sites": ["Al", "Al", "Ti"], "Cu_atom_farthest_off_a_site": {"height_A": -0.9, "neighbours_A": {"Al": [2.43, 2.44, 2.52, 2.54, 2.59], "Cu": [2.57, 2.58], "Ti": [2.62, 2.82, 2.86, 2.89]}, "next_atom_beyond_those_A": 3.66, "Voronoi_volume_A3": 13.1, "from_the_nearest_Cu_site_A": 2.57, "moment_muB": 0.02}, "host_atoms_well_off_their_sites": 3, "over_the_lowest_form_eV": {"r²SCAN": 0.04}}, {"form": "C", "atoms_between_sites": ["Al", "Cu", "Ti"], "Cu_atom_farthest_off_a_site": {"height_A": -0.96, "neighbours_A": {"Al": [2.41, 2.44, 2.44, 2.5], "Cu": [2.42, 2.64], "Ti": [2.56, 2.66, 2.81, 2.9]}, "next_atom_beyond_those_A": 3.8, "Voronoi_volume_A3": 12.9, "from_the_nearest_Cu_site_A": 2.4, "moment_muB": 0.02}, "host_atoms_well_off_their_sites": 2, "over_the_lowest_form_eV": {"r²SCAN": 0.05}}, {"form": "D", "antisites": ["Cu on Al"], "atoms_between_sites": ["Al", "Al", "Al", "Ti"], "Cu_atom_farthest_off_a_site": {"height_A": -0.95, "neighbours_A": {"Al": [2.44, 2.44, 2.59, 2.61, 2.84], "Cu": [2.48, 2.55], "Ti": [2.6, 2.73, 2.74, 2.82]}, "next_atom_beyond_those_A": 3.57, "Voronoi_volume_A3": 13.0, "from_the_nearest_Cu_site_A": 2.41, "moment_muB": -0.01}, "host_atoms_well_off_their_sites": 3, "over_the_lowest_form_eV": {"r²SCAN": 0.12}}, {"form": "E", "antisites": ["Cu on Al"], "atoms_between_sites": ["Al", "Al", "Ti"], "Cu_atom_farthest_off_a_site": {"height_A": -1.35, "neighbours_A": {"Al": [2.42, 2.49, 2.49, 2.75, 2.77, 2.78], "Cu": [2.66, 2.85, 3.12], "Ti": [2.68, 3.05, 3.09]}, "next_atom_beyond_those_A": 3.44, "Voronoi_volume_A3": 14.5, "from_the_nearest_Cu_site_A": 2.61, "moment_muB": 0.0}, "host_atoms_well_off_their_sites": 3, "over_the_lowest_form_eV": {"r²SCAN": 0.18}}, {"form": "F", "antisites": ["Cu on Al"], "atoms_between_sites": ["Al", "Al", "Ti"], "Cu_atom_farthest_off_a_site": {"height_A": -1.3, "neighbours_A": {"Al": [2.44, 2.52, 2.53, 2.73, 2.75, 2.81], "Ti": [2.67, 3.03, 3.07], "Cu": [2.68, 2.9, 3.04]}, "next_atom_beyond_those_A": 3.46, "Voronoi_volume_A3": 14.6, "from_the_nearest_Cu_site_A": 2.58, "moment_muB": -0.0}, "host_atoms_well_off_their_sites": 3, "over_the_lowest_form_eV": {"r²SCAN": 0.19}}, {"form": "G", "atoms_between_sites": ["Al", "Al", "Al", "Al", "Cu", "Ti", "Ti", "Ti", "Ti"], "Cu_atom_farthest_off_a_site": {"height_A": -1.69, "neighbours_A": {"Al": [2.34, 2.4, 2.4, 2.47], "Ti": [2.62, 2.65], "Cu": [2.66, 2.9]}, "next_atom_beyond_those_A": 3.02, "Voronoi_volume_A3": 13.5, "from_the_nearest_Cu_site_A": 2.77, "moment_muB": -0.01}, "host_atoms_well_off_their_sites": 5, "over_the_lowest_form_eV": {"r²SCAN": 0.72}}, {"form": "H", "atoms_between_sites": ["Al", "Al", "Al", "Al", "Cu", "Ti", "Ti"], "Cu_atom_farthest_off_a_site": {"height_A": -0.6, "neighbours_A": {"Al": [2.36, 2.38, 2.56, 2.75], "Ti": [2.49, 2.75, 2.78], "Cu": [2.5, 2.84]}, "next_atom_beyond_those_A": 2.98, "Voronoi_volume_A3": 13.5, "from_the_nearest_Cu_site_A": 2.51, "moment_muB": 0.02}, "host_atoms_well_off_their_sites": 5, "over_the_lowest_form_eV": {"r²SCAN": 1.27}}, {"form": "I", "atoms_between_sites": ["Al", "Al", "Cu"], "Cu_atom_farthest_off_a_site": {"height_A": -0.89, "neighbours_A": {"Al": [2.37, 2.45, 2.54, 2.64, 2.7], "Ti": [2.62, 2.89], "Cu": [2.82, 2.86]}, "next_atom_beyond_those_A": 3.1, "Voronoi_volume_A3": 14.6, "from_the_nearest_Cu_site_A": 2.74, "moment_muB": 0.02}, "host_atoms_well_off_their_sites": 3, "over_the_lowest_form_eV": {"r²SCAN": 1.39}}, {"form": "J", "atoms_between_sites": ["Cu", "Ti"], "Cu_atom_farthest_off_a_site": {"height_A": -0.11, "neighbours_A": {"Al": [2.31, 2.34, 2.52], "Cu": [2.41], "Ti": [2.41, 2.48, 2.56, 2.81]}, "next_atom_beyond_those_A": 3.39, "Voronoi_volume_A3": 12.8, "from_the_nearest_Cu_site_A": 2.48, "moment_muB": 0.01}, "host_atoms_well_off_their_sites": 1, "over_the_lowest_form_eV": {"r²SCAN": 1.48}}, {"form": "K", "atoms_between_sites": ["Al", "Cu"], "Cu_atom_farthest_off_a_site": {"height_A": -2.15, "neighbours_A": {"Al": [2.26, 2.37, 2.48, 2.5, 2.54, 2.9], "Cu": [2.27, 2.39], "Ti": [2.81]}, "next_atom_beyond_those_A": 3.38, "Voronoi_volume_A3": 12.3, "from_the_nearest_Cu_site_A": 1.84, "moment_muB": -0.0}, "host_atoms_well_off_their_sites": 2, "over_the_lowest_form_eV": {"r²SCAN": 1.69}}], "main_hops": [{"hop": 1, "between_forms": ["A", "J"], "atoms_that_move_A": [["Cu", 2.67], ["Cu", 2.49], ["Al", 1.62], ["Ti", 1.02], ["Ti", 0.92]], "Cu_at_the_top": {"height_A": -2.21, "neighbours_A": {"Cu": [2.35, 2.49], "Al": [2.44, 2.46, 2.56, 2.58, 2.69]}, "next_atom_beyond_those_A": 2.99, "Voronoi_volume_A3": 14.1, "moment_muB": 0.0}, "top_over_its_two_ends_eV": {"r²SCAN": [1.66, 0.18]}, "top_over_the_lowest_form_eV": {"r²SCAN": 1.66}}, {"hop": 2, "between_forms": ["E", "A"], "atoms_that_move_A": [["Cu", 2.67], ["Al", 2.23]], "Cu_at_the_top": {"height_A": -0.25, "neighbours_A": {"Cu": [2.28], "Ti": [2.45, 2.48, 2.7, 2.99], "Al": [2.5, 2.53, 2.72, 2.97]}, "next_atom_beyond_those_A": 3.54, "Voronoi_volume_A3": 14.4, "moment_muB": 0.01}, "top_over_its_two_ends_eV": {"r²SCAN": [1.5, 1.68]}, "top_over_the_lowest_form_eV": {"r²SCAN": 1.68}}, {"hop": 3, "between_forms": ["K", "E"], "atoms_that_move_A": [["Cu", 2.48], ["Al", 2.02], ["Al", 1.5], ["Al", 1.1]], "Cu_at_the_top": {"height_A": -1.92, "neighbours_A": {"Al": [2.26, 2.38, 2.57, 2.66, 2.68, 2.71], "Cu": [2.28, 2.37], "Ti": [2.67]}, "next_atom_beyond_those_A": 3.29, "Voronoi_volume_A3": 12.4, "moment_muB": -0.0}, "top_over_its_two_ends_eV": {"r²SCAN": [0.0, 1.51]}, "top_over_the_lowest_form_eV": {"r²SCAN": 1.69}}, {"hop": 4, "between_forms": ["K", "I"], "atoms_that_move_A": [["Al", 2.59], ["Cu", 1.97], ["Al", 1.08]], "Al_at_the_top": {"height_A": -0.39, "neighbours_A": {"Cu": [2.27, 2.53], "Al": [2.51, 2.83], "Ti": [2.56, 2.6, 2.83, 2.99]}, "next_atom_beyond_those_A": 3.1, "Voronoi_volume_A3": 14.9, "moment_muB": -0.0}, "top_over_its_two_ends_eV": {"r²SCAN": [0.04, 0.34]}, "top_over_the_lowest_form_eV": {"r²SCAN": 1.73}}], "lowest_route_along_[010]": {"hops_in_a_repeat": 5, "repeat_A": {"[010]": 6.0, "[-100]": 6.0}, "highest_hop": 4, "migration_barrier_eV": {"r²SCAN": 1.73, "PBEsol": 1.58, "RPBE": 1.51}}, "lowest_route_along_[-100]": {"hops_in_a_repeat": 5, "repeat_A": {"[010]": 6.0, "[-100]": 6.0}, "highest_hop": 4, "migration_barrier_eV": {"r²SCAN": 1.73, "PBEsol": 1.58, "RPBE": 1.51}}}], "result": {"in the perfect crystal": {"migration_barrier_eV": {"r²SCAN": 0.74, "PBEsol": 0.68, "RPBE": 0.6}}, "along [010]": {"migration_barrier_eV": {"r²SCAN": 1.73, "PBEsol": 1.58, "RPBE": 1.51}}, "along [-100]": {"migration_barrier_eV": {"r²SCAN": 1.73, "PBEsol": 1.58, "RPBE": 1.51}}, "segregation_energy_eV_negative_if_bound": {"r²SCAN": -1.82, "PBEsol": -1.73, "RPBE": -1.57}, "easiest_top_over_the_lowest_state_in_the_perfect_crystal_eV": {"r²SCAN": -0.08, "PBEsol": -0.15, "RPBE": -0.06}, "easiest_direction_less_the_perfect_crystal_eV": {"r²SCAN": 0.99, "PBEsol": 0.9, "RPBE": 0.91}, "agreement": "The methods agree on the sign. In r²SCAN, PBEsol and RPBE the migration barrier is higher along the interface. They span 0.09 eV, or 9% of the largest.", "with_the_segregation_energy_counted": {"about": "That difference plus the segregation energy is the change in the activation energy of the flux that this defect carries, while it's dilute and in equilibrium with the perfect crystal. A strongly bound one soon fills its sites, and then gains less. Another defect may carry more.", "easiest_direction_less_the_perfect_crystal_eV": {"r²SCAN": -0.83, "PBEsol": -0.83, "RPBE": -0.66}, "agreement": "The methods agree on the sign. In r²SCAN, PBEsol and RPBE that flux has a lower activation energy along the interface. They span 0.17 eV, or 20% of the largest."}, "log10_rates": {"about": "The common logarithm of (kT/h) exp(−E/kT), per second, with that migration barrier as E. The prefactor is assumed, and entropies and correlation are left out, so it may be off by a few powers of ten. It's for a defect that is already there.", "at_100_C": {"easiest direction": {"r²SCAN": -10.5, "PBEsol": -8.4, "RPBE": -7.5, "spread": 3.0}, "perfect crystal": {"r²SCAN": 2.9, "PBEsol": 3.7, "RPBE": 4.8, "spread": 1.9}}, "at_400_C": {"easiest direction": {"r²SCAN": 0.2, "PBEsol": 1.3, "RPBE": 1.8, "spread": 1.6}, "perfect crystal": {"r²SCAN": 7.6, "PBEsol": 8.1, "RPBE": 8.7, "spread": 1.1}}}}, "structures": {"of": "the Cu interstitial, at the interface, relaxed in r²SCAN", "cell_A": [[6.0007, 6.0007, 0.0], [-12.0015, 6.0007, 0.0], [-1.7239, -0.3663, 21.6312]], "interface_at_z_A": 10.82, "symbols": "Al Al Al Al Al Al Al Al Al Al Al Al Ti Ti Ti Ti Ti Ti Ti Ti Ti Ti Ti Ti Ti Ti Ti Cu Cu Cu Cu Cu Cu Al Al Al Al Al Al Al Al Al Al Al Al Al Al Al Al Al Al Al Al Al Al Al Al Al Al Al Al Al Al Al Al Al Al Al Al Al Al Al Al Al Al Al Al Al Al Al Al Ti Ti Ti Ti Ti Ti Ti Ti Ti Ti Ti Ti Ti Ti Ti Ti Ti Ti Ti Ti Ti Ti Ti Ti Ti Ti Ti Ti Ti Ti Ti Ti Ti Ti Ti Ti Ti Ti Ti Ti Ti Ti Ti Ti Ti Cu Cu Cu Cu Cu Cu Cu Cu Cu Cu Cu Cu Cu Cu Cu Cu Cu Cu Cu Cu Cu Cu Cu Cu Cu", "lowest_form_A": [[-6.83, 7.6, 20.86], [-7.43, 2.85, 21.2], [-4.1, 6.19, 21.25], [-4.16, 10.4, 0.41], [-1.38, 0.16, 21.08], [-7.83, 8.62, 0.28], [-9.13, 5.1, 21.09], [-0.52, 2.74, 21.1], [-0.83, 5.59, 21.53], [-1.54, 2.36, 0.47], [1.98, 5.35, 20.95], [-4.91, 3.7, 20.84], [3.6, 5.19, 18.62], [-7.49, 8.6, 18.37], [0.92, 6.16, 18.39], [1.77, 3.11, 19.14], [-9.32, 6.45, 18.86], [-2.06, 6.85, 19.25], [-0.96, 4.06, 18.81], [-0.3, 1.35, 18.57], [-5.5, 10.45, 19.29], [-4.8, 7.58, 18.87], [-3.84, 4.97, 18.5], [-3.01, 1.9, 19.3], [-6.55, 5.34, 19.23], [-6.14, 2.64, 18.61], [-8.75, 3.72, 18.66], [-4.83, 5.66, 0.28], [-3.94, 8.69, 21.19], [-8.02, 9.75, 20.71], [-11.01, 6.67, 20.82], [-2.58, 4.21, 20.7], [0.56, 7.34, 20.68], [-2.84, 9.72, 2.59], [-4.89, 5.74, 2.72], [0.06, 8.57, 2.69], [-7.89, 6.66, 2.36], [3.04, 3.79, 2.59], [-10.82, 5.68, 2.67], [-5.97, 8.66, 2.43], [4.14, 6.74, 2.64], [-2.98, 3.76, 2.58], [1.09, 5.7, 2.64], [0.06, 2.75, 2.64], [-1.94, 6.77, 2.57], [-6.02, 6.82, 5.0], [-1.87, 8.66, 4.94], [-3.03, 5.71, 4.91], [-4.89, 9.78, 4.97], [0.04, 0.76, 4.97], [-7.89, 8.7, 4.98], [-8.96, 5.72, 5.0], [1.12, 3.81, 4.97], [0.05, 6.8, 4.97], [-1.85, 2.7, 4.95], [3.04, 5.64, 4.93], [-4.87, 3.78, 4.98], [-2.95, 9.77, 7.16], [-4.97, 5.77, 7.38], [-5.88, 2.7, 7.36], [-7.89, 6.81, 7.35], [3.1, 3.73, 7.37], [-10.9, 5.73, 7.38], [-5.96, 8.73, 7.51], [-1.84, 0.72, 7.19], [-3.05, 3.87, 7.27], [1.19, 5.64, 7.28], [-0.02, 2.77, 7.28], [-1.91, 6.9, 7.15], [-5.96, 6.76, 9.82], [-1.43, 7.98, 9.6], [-3.45, 5.69, 9.72], [-3.34, 9.82, 9.76], [-0.66, 1.28, 9.53], [-7.97, 8.74, 9.79], [-8.59, 6.2, 9.94], [0.6, 3.72, 9.79], [0.67, 6.43, 9.82], [-2.25, 3.37, 9.82], [3.04, 5.28, 9.74], [-5.03, 3.3, 9.95], [-3.28, 1.38, 11.39], [-8.27, 9.69, 12.4], [-0.03, 7.64, 12.14], [1.4, 4.98, 12.0], [-10.29, 7.88, 11.46], [-3.12, 8.0, 11.66], [-1.38, 5.53, 11.39], [-0.91, 2.63, 12.13], [-6.77, 11.86, 11.76], [-5.66, 9.27, 11.24], [-4.91, 6.11, 12.38], [-3.52, 3.99, 12.09], [-7.4, 7.29, 12.06], [-7.05, 4.41, 11.5], [-9.7, 4.93, 12.18], [3.8, 5.76, 14.07], [-7.19, 8.35, 14.66], [1.14, 6.1, 14.43], [1.53, 3.37, 14.1], [-9.36, 6.92, 14.04], [-2.11, 6.98, 14.0], [-0.95, 4.55, 14.04], [-0.0, 1.22, 14.47], [-5.77, 10.58, 14.02], [-4.61, 8.17, 14.03], [-3.58, 4.9, 14.69], [-3.16, 2.25, 14.1], [-6.89, 5.73, 14.2], [-5.62, 3.42, 14.04], [-8.37, 3.57, 14.27], [-3.02, 0.62, 16.53], [-8.68, 9.95, 16.17], [-0.3, 7.56, 16.05], [0.73, 4.23, 16.62], [-10.21, 7.72, 16.62], [-2.91, 7.88, 16.69], [-1.74, 5.42, 16.65], [-1.45, 2.76, 16.32], [-12.5, 5.42, 16.67], [-5.38, 9.02, 16.63], [-5.09, 6.38, 16.33], [-4.15, 3.02, 16.69], [-7.72, 6.57, 16.69], [-6.66, 4.16, 16.58], [-9.85, 5.08, 16.18], [-3.82, 7.78, 1.3], [-6.72, 4.5, 1.48], [-10.02, 7.76, 1.39], [-6.87, 10.84, 1.31], [2.08, 7.7, 1.38], [-0.98, 4.8, 1.39], [-6.93, 4.75, 3.83], [-3.97, 7.79, 3.74], [-6.88, 10.69, 3.74], [-9.9, 7.72, 3.78], [-0.95, 4.75, 3.77], [-3.89, 1.73, 3.79], [-3.98, 7.76, 6.16], [-6.9, 4.73, 6.21], [-9.96, 7.76, 6.19], [-6.89, 10.71, 6.18], [-3.9, 1.72, 6.17], [-0.96, 4.78, 6.15], [-7.0, 4.63, 8.68], [-3.92, 7.79, 8.64], [-6.86, 10.74, 8.71], [-10.07, 7.78, 8.65], [-1.05, 5.07, 8.54], [-3.67, 1.7, 8.56], [-4.94, 11.65, 9.9]], "top_of_the_easiest_route_A": [[-6.83, 7.6, 20.86], [-7.43, 2.85, 21.2], [-4.1, 6.19, 21.25], [-4.16, 10.4, 0.41], [-1.38, 0.16, 21.08], [-7.83, 8.62, 0.28], [-9.13, 5.1, 21.09], [-0.52, 2.74, 21.1], [-0.83, 5.59, 21.53], [-1.54, 2.36, 0.47], [1.98, 5.35, 20.95], [-4.91, 3.7, 20.84], [3.6, 5.19, 18.62], [-7.49, 8.6, 18.37], [0.92, 6.16, 18.39], [1.77, 3.11, 19.14], [-9.32, 6.45, 18.86], [-2.06, 6.85, 19.25], [-0.96, 4.06, 18.81], [-0.3, 1.35, 18.57], [-5.5, 10.45, 19.29], [-4.8, 7.58, 18.87], [-3.84, 4.97, 18.5], [-3.01, 1.9, 19.3], [-6.55, 5.34, 19.23], [-6.14, 2.64, 18.61], [-8.75, 3.72, 18.66], [-4.83, 5.66, 0.28], [-3.94, 8.69, 21.19], [-8.02, 9.75, 20.71], [-11.01, 6.67, 20.82], [-2.58, 4.21, 20.7], [0.56, 7.34, 20.68], [-2.84, 9.78, 2.6], [-4.94, 5.87, 2.72], [0.01, 8.66, 2.69], [-7.91, 6.72, 2.38], [3.03, 3.88, 2.55], [-10.83, 5.74, 2.65], [-6.0, 8.74, 2.46], [4.1, 6.8, 2.6], [-3.04, 3.9, 2.51], [1.08, 5.79, 2.61], [0.04, 2.81, 2.62], [-1.97, 6.86, 2.56], [-6.04, 6.94, 5.01], [-1.94, 8.82, 5.01], [-3.04, 5.84, 4.89], [-4.91, 9.91, 4.99], [0.04, 0.86, 4.94], [-7.91, 8.84, 4.98], [-8.99, 5.8, 5.0], [1.12, 3.92, 4.92], [-0.01, 6.94, 4.89], [-1.86, 2.82, 4.87], [3.03, 5.77, 4.91], [-4.9, 3.92, 4.93], [-2.95, 9.89, 7.46], [-4.97, 5.89, 7.38], [-5.93, 2.8, 7.31], [-7.93, 6.86, 7.34], [3.1, 3.8, 7.4], [-10.94, 5.85, 7.45], [-6.0, 8.81, 7.4], [-1.74, 1.12, 7.03], [-3.03, 4.04, 7.2], [1.12, 5.79, 7.12], [0.07, 2.99, 7.31], [-1.94, 6.98, 7.15], [-5.84, 6.61, 9.94], [-1.41, 8.04, 9.57], [-3.35, 5.72, 9.64], [-4.7, 10.01, 9.68], [-0.46, 1.21, 9.5], [-7.77, 8.34, 9.67], [-8.87, 5.83, 9.74], [0.51, 3.71, 9.86], [0.81, 6.38, 9.78], [-2.18, 3.32, 9.75], [3.18, 4.49, 10.42], [-5.03, 3.37, 9.97], [-3.08, 1.18, 11.26], [-8.39, 9.37, 12.69], [0.11, 7.62, 12.12], [1.25, 4.93, 12.11], [-10.18, 7.86, 11.36], [-3.27, 8.05, 11.49], [-1.36, 5.56, 11.32], [-0.84, 2.54, 12.07], [-6.41, 11.69, 11.71], [-5.93, 8.9, 11.78], [-4.83, 5.99, 12.4], [-3.43, 3.87, 12.09], [-7.69, 6.82, 11.96], [-7.1, 4.18, 11.52], [-9.77, 4.78, 12.18], [3.78, 5.66, 13.93], [-7.15, 8.24, 14.67], [1.15, 6.05, 14.52], [1.4, 3.3, 14.2], [-9.48, 6.85, 14.0], [-2.07, 6.97, 13.88], [-1.0, 4.51, 14.0], [-0.11, 1.12, 14.48], [-5.73, 10.49, 14.13], [-4.51, 8.07, 14.12], [-3.57, 4.85, 14.71], [-3.14, 2.15, 14.03], [-6.88, 5.69, 14.22], [-5.6, 3.39, 14.07], [-8.34, 3.57, 14.23], [-3.0, 0.58, 16.48], [-8.67, 9.92, 16.12], [-0.31, 7.55, 16.05], [0.73, 4.2, 16.67], [-10.22, 7.7, 16.62], [-2.91, 7.86, 16.69], [-1.74, 5.41, 16.64], [-1.46, 2.74, 16.34], [-12.5, 5.39, 16.7], [-5.38, 8.98, 16.66], [-5.1, 6.33, 16.35], [-4.14, 2.97, 16.7], [-7.72, 6.54, 16.71], [-6.66, 4.14, 16.59], [-9.83, 5.03, 16.21], [-3.84, 7.84, 1.3], [-6.74, 4.56, 1.49], [-10.02, 7.81, 1.4], [-6.87, 10.88, 1.3], [2.01, 7.83, 1.35], [-1.01, 4.87, 1.37], [-6.96, 4.85, 3.84], [-3.98, 7.9, 3.77], [-6.9, 10.79, 3.73], [-9.91, 7.82, 3.78], [-0.96, 4.84, 3.73], [-3.9, 1.84, 3.72], [-4.0, 7.9, 6.19], [-6.94, 4.84, 6.24], [-9.95, 7.86, 6.18], [-6.92, 10.87, 6.21], [-3.94, 1.89, 6.06], [-0.97, 4.92, 6.09], [-6.88, 4.69, 8.71], [-3.93, 7.88, 8.68], [-6.89, 10.74, 8.82], [-10.05, 7.91, 8.64], [-1.0, 5.13, 8.52], [-3.82, 2.03, 8.42], [-2.99, -0.09, 8.66]]}, "notes_on_the_results": {"doubts": ["For the Cu interstitial, at the interface: in this narrow cell it can travel through its periodic image, by a closed row of displaced atoms or by leaving a part of itself behind, which is no lone defect's route. Such forms, and the hops whose proposed paths do so, were set aside. ", "For the Cu interstitial, at the interface: its route along [010] passes a form with an atom on another element's site, and such routes weren't sought systematically.", "For the Cu interstitial, at the interface: its route along [-100] passes a form with an atom on another element's site, and such routes weren't sought systematically.", "For the Cu interstitial, at the interface: in r²SCAN, the cell without the defect is magnetic, which may be an artefact.", "For the Cu interstitial, at the interface: the final single point at its lowest form is magnetic, which lowers it by 0.11 eV in r²SCAN, and it wasn't relaxed in that state.", "For the Cu interstitial, at the interface: the final single point at its highest point along [010] is magnetic, which lowers it by 0.14 eV in r²SCAN, and it wasn't relaxed in that state.", "For the Cu interstitial, at the interface: the final single point at its highest point along [-100] is magnetic, which lowers it by 0.14 eV in r²SCAN, and it wasn't relaxed in that state."]}, "run_times": ["search for forms and paths on the learned potential PET-MAD, 3 runs (151 atoms): 44 to 9,930 s each on 16 vCPUs (AMD EPYC, Intel Xeon).", "r²SCAN relaxations of forms, paths and saddles in the DFT code, 95 runs (97 to 151 atoms): 39 to 9,920 s each on 8 vCPUs (AMD EPYC, AMD EPYC 9755, Intel Xeon).", "search for forms and paths on the learned potential PET-MAD, 29 runs (97 to 151 atoms): 2 to 2,572 s each on 8 vCPUs (AMD EPYC, Intel Xeon).", "r²SCAN relaxations of forms, paths and saddles in the DFT code, 4 runs (151 atoms): 11 to 32 s each on one H100.", "force constants on the learned potential PET-MAD, from which DFT's optimiser starts (151 atoms): 72 s on 8 vCPUs (AMD EPYC 9755).", "r²SCAN single point, with a search for lower electronic states, in the DFT code, 15 runs (151 atoms): 165 to 266 s each on one H100.", "PBEsol stresses of the perfect crystal, for its lattice, in the DFT code (6 atoms): 51 s on 16 vCPUs (AMD EPYC).", "PBEsol single point, with a search for lower electronic states, in the DFT code, 4 runs (151 atoms): 21 to 32 s each on one H100.", "RPBE stresses of the perfect crystal, for its lattice, in the DFT code (6 atoms): 49 s on 16 vCPUs (AMD EPYC).", "RPBE single point, with a search for lower electronic states, in the DFT code, 4 runs (151 atoms): 26 to 31 s each on one H100.", "r²SCAN single point, with a search for lower electronic states, in the DFT code (150 atoms): 186 s on one H200.", "PBEsol single point, with a search for lower electronic states, in the DFT code (150 atoms): 24 s on one H200.", "RPBE single point, with a search for lower electronic states, in the DFT code (150 atoms): 48 s on one H200.", "r²SCAN single point, with a search for lower electronic states, in the DFT code, 4 runs (96 to 97 atoms): 247 to 395 s each on 8 vCPUs (AMD EPYC).", "PBEsol single point, with a search for lower electronic states, in the DFT code, 3 runs (96 to 97 atoms): 120 to 153 s each on 8 vCPUs (AMD EPYC, Intel Xeon).", "RPBE single point, with a search for lower electronic states, in the DFT code, 3 runs (96 to 97 atoms): 129 to 206 s each on 8 vCPUs (AMD EPYC, Intel Xeon)."]}